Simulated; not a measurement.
{"material": "Cmcm YSi(010) on Pm-3m CuAu₃(111)", "family": "joints between two conductors", "design": {"substrate": "CuAu3", "film": "YSi", "fit": 1}, "method": "One abrupt interface between two stoichiometric slabs in vacuum, at 0 K, with the film strained to the substrate. Indices are on the axes of each space group's standard setting. Each crystal was relaxed beforehand in r²SCAN+rVV10 in VASP. The learned potential PET-MAD ranked its faces and endings, and with D3 chose the arrangement, and but for magnetic metals and some other magnets set the film's thinning and inner displacements and each slab's far face, which DFT holds as they are. r²SCAN+rVV10 in our DFT code (PAW, 480 eV, dipole correction) relaxed up to 6 Å on each side of the interface, and the same atoms of each slab alone, for up to three pairs of endings. The values are those of the pair with the highest work of separation less the cost of its two cuts, which is the potential's less what the bare slabs gain in DFT.", "check_against_measurements": {"summary": "The works were compared with published values for 30 pairs. The 6 pairs of solid elements, whose values rest on estimated surface energies, were 0.27 J/m² off (root mean square), but the 24 of a metal on a carbide, nitride or boride, mostly measured as liquid drops and then raised by 28% (the median by which the solid metals' calculated surface energies exceed their liquids' measured surface tensions), were 1.3 J/m² too high on average, and their differences hardly beat predicting none (1.15 against 1.26 J/m²). The work functions of 41 faces, nearly all of elements, were 0.31 eV off, and 0.11 eV too low on average. Works between other compounds, and the distance, are unchecked. About a fifth of the library was added after this comparison: most of its magnets, ordered alloys and semimetals, every crystal of over 24 atoms, and those with Pr, Nd or a noble gas.", "properties": {"work of separation": {"bar": "missed, with an error in a change of 1.18 J/m², against a bar of 0.45 and 1.44 for predicting no change", "least_change_taken_as_resolved": "1.45 J/m²"}, "contact potential": {"bar": "missed, with an error in a change of 0.41 eV, against a bar of 0.30 and 0.82 for predicting no change", "least_change_taken_as_resolved": "0.45 eV"}}}, "warnings": ["Nothing tests how far the two crystals would react in time, or whether this interface could be grown. Other faces, endings or oxygen contents can give very different values."], "substrate": {"formula": "CuAu3", "space_group": "Pm-3m", "lattice_lengths_A": [3.999, 3.999, 3.999], "face": "(111)", "cells_in_the_ending": 1, "outer_planes_before_relaxing": "CuAu₃, CuAu₃ at 2.3 Å", "on_the_relaxed_bare_face": "each element's outermost atom lies at a depth of 0.0 Å for Au and 0.2 Å for Cu", "bare_work_function_eV": 5.1}, "film": {"formula": "YSi", "space_group": "Cmcm", "lattice_lengths_A": [4.276, 10.526, 3.837], "face": "(010)", "cells_in_the_ending": 1, "outer_planes_before_relaxing": "Y, Si at 0.7 Å, Si at 2.3 Å, Y at 3.0 Å", "on_the_relaxed_bare_face": "each element's outermost atom lies at a depth of 0.0 Å for Y and 0.6 Å for Si", "note": "The lattice lengths are the unstrained crystal's, and the bare levels the strained film's.", "bare_work_function_eV": 2.52}, "fit": "7 cells of YSi(010) on 4 of CuAu₃(111), with [101] along [10-1], in 110.8 Å² and 164 atoms; the film is strained by +0.0% and −3.5% in the plane and +0.6% along its normal", "values": {"work_of_separation_J_per_m2": 2.36, "shortest_distance_across_A": 2.37, "contact_potential_eV": -2.58}, "standard_errors": {}, "definitions": {"work_of_separation_J_per_m2": "The energy to part the interface into two relaxed slabs, with the film still strained.", "shortest_distance_across_A": "The shortest distance between an atom of the substrate and one of the film.", "contact_potential_eV": "The film's work function less the substrate's, on the bare faces that join."}, "search": ["the learned potential PET-MAD, with D3's dispersion, relaxed 32 placings, and has a work of separation of 2.57 J/m² for this one", "CuAu₃ ends, before relaxing and in one cell of its face, in CuAu₃, CuAu₃ at 2.3 Å", "YSi ends, before relaxing and in one cell of its face, in Y, Si at 0.7 Å, Si at 2.3 Å, Y at 3.0 Å"], "other_endings": [], "bonding": "shortest distance across 2.37 Å (Si–Cu, the film's atom first); contacts within 1.17 times their covalent radii and 0.7 Å of both atoms' shortest: Si–Cu 0.9 per nm² at 2.37 Å, Si–Au 1.8 per nm² at 2.52–2.60 Å, Y–Au 17.2 per nm² at 2.78–3.35 Å, Y–Cu 3.6 per nm² at 2.95–3.39 Å", "structure": {"cell_A": [[5.655, 0.0, 0.0], [0.0, 19.59, 0.0], [0.0, 0.0, 38.4]], "symbols": "Cu Au Au Au Cu Au Au Au Cu Au Au Au Cu Au Au Au Cu Au Au Au Cu Au Au Au Cu Au Au Au Cu Au Au Au Cu Au Au Au Cu Au Au Au Cu Au Au Au Cu Au Au Au Cu Au Au Au Cu Au Au Au Cu Au Au Au Cu Au Au Au Cu Au Au Au Cu Au Au Au Cu Au Au Au Cu Au Au Au Y Si Si Y Y Si Si Y Y Si Si Y Y Si Si Y Y Si Si Y Y Si Si Y Y Si Si Y Y Si Si Y Y Si Si Y Y Si Si Y Y Si Si Y Y Si Si Y Y Si Si Y Y Si Si Y Y Si Si Y Y Si Si Y Y Si Si Y Y Si Si Y Y Si Si Y Y Si Si Y Y Si Si Y", "substrate_atoms": 80, "positions_from_the_learned_potential_A": [[0.0, 3.27, 6.69], [4.26, 0.8, 6.51], [2.83, 3.29, 6.51], [1.4, 0.81, 6.51], [5.65, 0.0, 8.87], [1.42, 2.45, 8.89], [2.83, 0.01, 8.89], [4.23, 2.45, 8.89], [2.83, 1.63, 11.19], [4.24, 4.08, 11.19], [0.0, 1.63, 11.19], [1.41, 4.08, 11.19], [0.13, 3.36, 13.41], [4.11, 0.81, 13.32], [2.81, 3.26, 13.61], [1.26, 0.93, 13.62], [5.35, 19.42, 16.8], [1.91, 2.56, 16.73], [0.15, 4.83, 15.92], [4.84, 2.22, 15.54], [2.83, 8.17, 6.69], [1.43, 5.7, 6.51], [0.01, 8.18, 6.51], [4.23, 5.71, 6.51], [2.82, 4.9, 8.87], [4.25, 7.34, 8.89], [5.65, 4.91, 8.89], [1.41, 7.34, 8.89], [0.0, 6.53, 11.19], [1.41, 8.98, 11.19], [2.83, 6.53, 11.19], [4.24, 8.98, 11.19], [2.77, 8.29, 13.44], [1.61, 5.84, 13.7], [0.03, 8.13, 13.59], [4.44, 5.62, 13.45], [3.12, 4.69, 15.75], [3.78, 7.2, 15.6], [2.71, 9.82, 16.0], [1.0, 7.6, 16.61], [0.0, 13.06, 6.69], [4.26, 10.6, 6.51], [2.83, 13.08, 6.51], [1.4, 10.61, 6.51], [5.65, 9.8, 8.87], [1.42, 12.24, 8.89], [2.83, 9.8, 8.89], [4.23, 12.24, 8.89], [2.83, 11.43, 11.19], [4.24, 13.88, 11.19], [0.0, 11.43, 11.19], [1.41, 13.88, 11.19], [5.64, 13.1, 13.51], [4.18, 10.63, 13.49], [2.85, 13.09, 13.51], [1.36, 10.67, 13.59], [5.44, 9.72, 15.65], [1.57, 12.53, 15.91], [5.45, 14.7, 16.0], [4.42, 12.09, 15.99], [2.83, 17.96, 6.69], [1.43, 15.5, 6.51], [0.01, 17.98, 6.51], [4.23, 15.5, 6.51], [2.82, 14.7, 8.87], [4.25, 17.14, 8.89], [5.65, 14.7, 8.89], [1.41, 17.14, 8.89], [0.0, 16.32, 11.19], [1.41, 18.77, 11.19], [2.83, 16.32, 11.19], [4.24, 18.77, 11.19], [2.75, 17.97, 13.48], [1.33, 15.55, 13.53], [5.6, 18.01, 13.53], [4.21, 15.57, 13.51], [2.7, 14.93, 15.64], [4.09, 17.18, 15.98], [2.92, 0.12, 15.65], [1.31, 17.39, 15.91], [5.26, 9.46, 31.89], [0.01, 6.66, 31.25], [1.23, 8.06, 29.67], [1.63, 5.26, 28.95], [1.23, 8.06, 26.67], [4.06, 8.06, 25.97], [2.84, 6.66, 24.37], [0.02, 6.66, 23.67], [5.26, 9.47, 21.33], [0.02, 6.67, 20.69], [1.21, 8.05, 19.14], [1.68, 5.24, 18.33], [2.03, 12.26, 31.89], [2.44, 9.46, 31.25], [3.65, 10.86, 29.67], [4.05, 8.06, 28.95], [3.65, 10.86, 26.67], [0.83, 10.86, 25.97], [5.27, 9.46, 24.37], [2.44, 9.46, 23.67], [2.03, 12.25, 21.34], [2.44, 9.48, 20.67], [3.64, 10.88, 19.11], [4.04, 8.1, 18.26], [1.22, 17.86, 31.89], [1.63, 15.06, 31.25], [2.84, 16.46, 29.67], [3.25, 13.66, 28.95], [2.84, 16.46, 26.67], [0.02, 16.46, 25.97], [4.46, 15.06, 24.37], [1.63, 15.06, 23.67], [1.24, 17.85, 21.38], [1.63, 15.05, 20.71], [2.85, 16.44, 19.18], [3.26, 13.68, 18.24], [4.46, 15.06, 31.89], [4.86, 12.26, 31.25], [0.42, 13.66, 29.67], [0.82, 10.86, 28.95], [0.42, 13.66, 26.67], [3.25, 13.66, 25.97], [2.04, 12.26, 24.37], [4.86, 12.26, 23.67], [4.46, 15.05, 21.37], [4.86, 12.27, 20.67], [0.43, 13.67, 19.16], [0.8, 10.86, 18.2], [0.42, 3.86, 31.89], [0.82, 1.07, 31.25], [2.03, 2.47, 29.67], [2.44, 19.26, 28.95], [2.04, 2.46, 26.67], [4.86, 2.46, 25.97], [3.65, 1.07, 24.37], [0.82, 1.07, 23.67], [0.42, 3.87, 21.38], [0.81, 1.06, 20.72], [2.03, 2.45, 19.22], [2.43, 19.19, 18.33], [3.65, 1.07, 31.89], [4.05, 17.86, 31.25], [5.26, 19.26, 29.67], [0.02, 16.46, 28.95], [5.27, 19.26, 26.67], [2.44, 19.26, 25.97], [1.23, 17.86, 24.37], [4.06, 17.86, 23.67], [3.65, 1.07, 21.38], [4.06, 17.86, 20.69], [5.28, 19.29, 19.16], [0.04, 16.46, 18.35], [2.84, 6.66, 31.89], [3.24, 3.86, 31.25], [4.46, 5.27, 29.67], [4.86, 2.46, 28.95], [4.46, 5.26, 26.67], [1.63, 5.26, 25.97], [0.42, 3.86, 24.37], [3.25, 3.87, 23.67], [2.84, 6.69, 21.36], [3.26, 3.89, 20.7], [4.48, 5.28, 19.16], [4.84, 2.53, 18.31]], "relaxed_positions_A": [[0.0, 3.27, 6.69], [4.26, 0.8, 6.51], [2.83, 3.29, 6.51], [1.4, 0.81, 6.51], [5.65, 0.0, 8.87], [1.42, 2.45, 8.89], [2.83, 0.01, 8.89], [4.23, 2.45, 8.89], [2.83, 1.63, 11.19], [4.24, 4.08, 11.19], [0.0, 1.63, 11.19], [1.41, 4.08, 11.19], [0.14, 3.36, 13.38], [4.11, 0.83, 13.32], [2.83, 3.26, 13.57], [1.26, 0.93, 13.61], [5.33, 19.37, 16.82], [1.9, 2.58, 16.7], [0.18, 4.86, 15.87], [4.86, 2.24, 15.54], [2.83, 8.17, 6.69], [1.43, 5.7, 6.51], [0.01, 8.18, 6.51], [4.23, 5.71, 6.51], [2.82, 4.9, 8.87], [4.25, 7.34, 8.89], [5.65, 4.91, 8.89], [1.41, 7.34, 8.89], [0.0, 6.53, 11.19], [1.41, 8.98, 11.19], [2.83, 6.53, 11.19], [4.24, 8.98, 11.19], [2.78, 8.29, 13.39], [1.64, 5.85, 13.67], [0.04, 8.13, 13.54], [4.46, 5.64, 13.44], [3.15, 4.71, 15.71], [3.8, 7.24, 15.57], [2.69, 9.85, 15.96], [1.03, 7.64, 16.61], [0.0, 13.06, 6.69], [4.26, 10.6, 6.51], [2.83, 13.08, 6.51], [1.4, 10.61, 6.51], [5.65, 9.8, 8.87], [1.42, 12.24, 8.89], [2.83, 9.8, 8.89], [4.23, 12.24, 8.89], [2.83, 11.43, 11.19], [4.24, 13.88, 11.19], [0.0, 11.43, 11.19], [1.41, 13.88, 11.19], [5.66, 13.09, 13.48], [4.17, 10.62, 13.46], [2.87, 13.09, 13.48], [1.35, 10.68, 13.55], [5.42, 9.69, 15.61], [1.58, 12.53, 15.86], [5.47, 14.7, 15.91], [4.45, 12.1, 15.91], [2.83, 17.96, 6.69], [1.43, 15.5, 6.51], [0.01, 17.98, 6.51], [4.23, 15.5, 6.51], [2.82, 14.7, 8.87], [4.25, 17.14, 8.89], [5.65, 14.7, 8.89], [1.41, 17.14, 8.89], [0.0, 16.32, 11.19], [1.41, 18.77, 11.19], [2.83, 16.32, 11.19], [4.24, 18.77, 11.19], [2.75, 17.99, 13.45], [1.33, 15.56, 13.49], [5.61, 18.02, 13.5], [4.21, 15.58, 13.48], [2.71, 14.93, 15.6], [4.1, 17.18, 15.89], [2.92, 0.13, 15.66], [1.32, 17.39, 15.86], [5.25, 9.46, 31.93], [0.0, 6.66, 31.29], [1.21, 8.06, 29.71], [1.62, 5.26, 29.0], [1.22, 8.06, 26.71], [4.04, 8.06, 26.01], [2.83, 6.66, 24.42], [0.0, 6.66, 23.72], [5.25, 9.48, 21.37], [0.01, 6.67, 20.73], [1.19, 8.06, 19.16], [1.66, 5.24, 18.34], [2.02, 12.26, 31.93], [2.42, 9.46, 31.29], [3.64, 10.86, 29.71], [4.04, 8.06, 29.0], [3.64, 10.86, 26.71], [0.81, 10.86, 26.01], [5.26, 9.46, 24.42], [2.43, 9.46, 23.72], [2.03, 12.26, 21.39], [2.43, 9.47, 20.68], [3.63, 10.89, 19.16], [4.02, 8.1, 18.26], [1.21, 17.86, 31.93], [1.62, 15.06, 31.29], [2.83, 16.46, 29.71], [3.24, 13.66, 29.0], [2.83, 16.46, 26.71], [0.01, 16.46, 26.01], [4.45, 15.06, 24.42], [1.62, 15.06, 23.72], [1.22, 17.85, 21.41], [1.62, 15.05, 20.76], [2.83, 16.41, 19.21], [3.26, 13.67, 18.21], [4.44, 15.06, 31.93], [4.85, 12.26, 31.29], [0.41, 13.66, 29.71], [0.81, 10.86, 29.0], [0.41, 13.66, 26.71], [3.24, 13.66, 26.01], [2.02, 12.26, 24.42], [4.85, 12.26, 23.72], [4.45, 15.05, 21.41], [4.86, 12.26, 20.71], [0.43, 13.67, 19.2], [0.79, 10.89, 18.2], [0.4, 3.87, 31.93], [0.81, 1.07, 31.29], [2.02, 2.47, 29.71], [2.43, 19.26, 29.0], [2.03, 2.47, 26.71], [4.85, 2.47, 26.01], [3.64, 1.07, 24.42], [0.81, 1.07, 23.72], [0.41, 3.87, 21.41], [0.8, 1.06, 20.75], [2.01, 2.44, 19.21], [2.42, 19.19, 18.35], [3.64, 1.07, 31.93], [4.04, 17.86, 31.29], [5.25, 19.26, 29.71], [0.0, 16.46, 29.0], [5.26, 19.26, 26.71], [2.43, 19.26, 26.01], [1.22, 17.86, 24.42], [4.04, 17.86, 23.72], [3.63, 1.07, 21.4], [4.05, 17.85, 20.71], [5.26, 19.28, 19.19], [0.02, 16.46, 18.33], [2.83, 6.66, 31.93], [3.23, 3.87, 31.29], [4.44, 5.27, 29.71], [4.85, 2.47, 29.0], [4.45, 5.26, 26.71], [1.62, 5.26, 26.01], [0.41, 3.87, 24.42], [3.24, 3.87, 23.72], [2.83, 6.68, 21.4], [3.24, 3.88, 20.72], [4.45, 5.28, 19.19], [4.82, 2.53, 18.33]], "largest_force_eV_per_A": 0.015}, "run_times": ["structure search with the learned potential PET-MAD and D3 (164 atoms): 240 s on 16 vCPUs (AMD EPYC).", "r²SCAN+rVV10 relaxation of a slab in our DFT code, 2 runs (84 to 164 atoms): 341 to 3,724 s each on 16 vCPUs (AMD EPYC).", "r²SCAN+rVV10 single point of a slab in our DFT code (164 atoms): 593 s on 60 vCPUs (AMD EPYC).", "r²SCAN+rVV10 relaxation of a slab in our DFT code (80 atoms): 93 s on 16 vCPUs (AMD EPYC).", "r²SCAN+rVV10 single point of a slab in our DFT code (80 atoms): 97 s on 16 vCPUs (AMD EPYC).", "r²SCAN+rVV10 single point of a slab in our DFT code (84 atoms): 228 s on 16 vCPUs (AMD EPYC).", "a step, with no result as it stopped with an error, 2 runs: 470 to 504 s each on 16 vCPUs (AMD EPYC)."]}